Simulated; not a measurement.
{"series": "A vacancy of O (4-fold in the interior), in a stack of monoclinic ZrO₂(010) between TiN(001) electrodes with 5.5 more O per nm², by its depth", "what_changes": "its depth", "about": "These values are gathered from the members' own records, and the series may have further members that aren't given here. A pair of members is compared in the methods that have both. The methods disagree on it if two put it in opposite orders, each by more than any stated margin, and it's otherwise too close to tell if one is within that margin. Signs are counted likewise. A percentage is null where the mean size is within the margin. Agreement between methods doesn't show that they're right.", "quantities": [{"quantity": "the formation energy at the electrode's Fermi level, with atoms from their elements, in eV", "methods_and_checks": ["Plane-wave PAW DFT, with waves that fade out about a cutoff of 510 eV and end at 561, a shifted 2×2×1 k-mesh and 0.2 eV of Gaussian smearing, extrapolated to none. The meta-GGA r²SCAN relaxed all the atoms, and so did the screened hybrid HSE06 for a defect that was put over 3.5 Å into the oxide. The other values, with the meta-GGA LAK's and the GGA PBEsol's, are single points on r²SCAN's structures. Each functional's last run had a search for lower electronic states, and a free spin unless a note says otherwise. A hybrid gives the oxide the widest gap of these, and is the least suited to the metal. Against 10 measured barriers for electrons, in stacks with stoichiometric interfaces, HSE06 was 1.34 eV off on average (42% of their size), mostly too low. That failed our check, as it did no better between like cases than predicting no change. Against 8 measured barriers for electrons, in stacks with oxidised interfaces, HSE06 was 0.80 eV off on average (25% of their size), mostly too low. That failed our check, as it did no better between like cases than predicting no change. A defect's shift of the barrier had the measured sign in 9 of 9 cases in HSE06, as a median over sites, though 7 of those medians were under 0.1 eV. No formation energy or size of a shift was checked. The cell is neutral, so any charge on the defect comes from the electrodes, whose Fermi level sets it. Every value is for this cell's 9.2 × 10¹³ defects per cm², with no correction to a lone defect. Inside the oxide that density favours smaller charges, lowers a positive defect's levels and raises a negative one's. No value has vibrations or temperature."], "members": [{"member": "2.0 Å from the electrode's outer plane at interface 1, where O124 had two Zr and one Ti", "note": "In every relaxation with r²SCAN the vacancy hopped or its surroundings rebonded, so those values are of what it became. The place, bonds and peaks given are the first site's, and it may now lie several Å from there. In r²SCAN O294 has left its site, 1.6 Å from the electrode's outer plane at interface 1, for a place 1.7 Å away and 2.0 Å from the electrode's outer plane at interface 1. So the values are of the defect together with that rearrangement.", "HSE06": 1.23, "LAK": 1.72, "r²SCAN": 1.66, "PBEsol": 1.34}, {"member": "4.4 Å from the electrode's outer plane at interface 1, in the monoclinic ZrO₂, where O141 had four Zr", "note": "The functionals give it different charges, as the electrode's gain shows, and so different shifts. It's only metastable here: a relaxation in which the vacancy hopped or its surroundings rebonded gave a lower formation energy, of about 2.00 eV in HSE06 and about 2.33 eV in r²SCAN.", "HSE06": 6.17, "LAK": 6.14, "r²SCAN": 6.17}, {"member": "7.1 Å from the electrode's outer plane at interface 1, in the monoclinic ZrO₂, where O165 had four Zr", "note": "Its charge state is +2 in HSE06 and +1 in LAK and r²SCAN. In HSE06 the bonding also changed over 5 Å from the defect (Ti119–O123 and Ti119–O291), which is particular to this model, and the bands' shifts include that dipole. In LAK charge +2 is only 0.14 eV higher, and may well be the lower for a lone defect. In r²SCAN charge +2 is only 0.06 eV higher, and may well be the lower for a lone defect. By a continuum model that is good to about a factor of two, with a charge of +2 its periodic copies raise the formation energy by roughly 0.2 eV, against a lone defect's between the same electrodes.", "HSE06": 5.88, "LAK": 6.12, "r²SCAN": 6.16}, {"member": "9.7 Å from the electrode's outer plane at interface 1, in the monoclinic ZrO₂, where O194 had four Zr", "note": "Its charge state is +1 in HSE06, LAK and r²SCAN. In HSE06 charge 0 is only 0.06 eV higher.", "HSE06": 6.24, "LAK": 6.35, "r²SCAN": 6.38}, {"member": "9.7 Å from the electrode's outer plane at interface 2, in the monoclinic ZrO₂, where O215 had four Zr", "note": "Its charge state is +1 in HSE06, LAK and r²SCAN. In HSE06 charge 0 is only 0.09 eV higher.", "HSE06": 6.22, "LAK": 6.35, "r²SCAN": 6.37}, {"member": "7.1 Å from the electrode's outer plane at interface 2, in the monoclinic ZrO₂, where O237 had four Zr", "note": "Its charge state is +1 in HSE06, LAK and r²SCAN. In HSE06 charge +2 is only 0.13 eV higher, and may well be the lower for a lone defect. In LAK charge +2 is only 0.09 eV higher, and may well be the lower for a lone defect. In r²SCAN charge +2 is only 0.07 eV higher, and may well be the lower for a lone defect.", "HSE06": 6.2, "LAK": 6.32, "r²SCAN": 6.34}, {"member": "4.6 Å from the electrode's outer plane at interface 2, in the monoclinic ZrO₂, where O264 had four Zr", "note": "Its charge state is +1 in HSE06, LAK and r²SCAN. It's only metastable here: a relaxation in which the vacancy hopped or its surroundings rebonded gave a lower formation energy, of about 2.88 eV in HSE06 and about 2.92 eV in r²SCAN.", "HSE06": 5.82, "LAK": 5.87, "r²SCAN": 5.92}, {"member": "2.0 Å from the electrode's outer plane at interface 2, where O288 had two Zr and one Ti", "note": "In every relaxation with r²SCAN the vacancy hopped or its surroundings rebonded, so those values are of what it became. The place, bonds and peaks given are the first site's, and it may now lie several Å from there. In r²SCAN the bonding also changed over 5 Å from the defect (7 bonds), which is particular to this model, and the bands' shifts include that dipole. Atoms there moved by up to 1.5 Å, so in another cell the energy could differ by half an eV or more.", "HSE06": 2.65, "LAK": 2.74, "r²SCAN": 2.78, "PBEsol": 2.46}], "agreement": {"margin": 0.05, "all methods": {"on_each_member's_sign": {"agree": 8, "disagree": 0}, "on_each_pair's_order": {"agree": 22, "disagree": 0, "too_close_to_tell": 6}}, "LAK against HSE06": {"on_each_member's_sign": {"agree": 8, "disagree": 0}, "on_each_pair's_order": {"agree": 22, "disagree": 0, "too_close_to_tell": 6}, "mean_difference": 0.15, "mean_absolute_difference_as_percent_of_the_mean_size": 3.1, "mean_absolute_difference_in_changes_between_members_as_percent_of_their_mean_size": 8.7}, "r²SCAN against HSE06": {"on_each_member's_sign": {"agree": 8, "disagree": 0}, "on_each_pair's_order": {"agree": 22, "disagree": 0, "too_close_to_tell": 6}, "mean_difference": 0.171, "mean_absolute_difference_as_percent_of_the_mean_size": 3.4, "mean_absolute_difference_in_changes_between_members_as_percent_of_their_mean_size": 7.3}, "PBEsol against HSE06": {"on_each_member's_sign": {"agree": 2, "disagree": 0}, "on_each_pair's_order": {"agree": 1, "disagree": 0}, "mean_difference": -0.04, "mean_absolute_difference_as_percent_of_the_mean_size": 7.7, "mean_absolute_difference_in_changes_between_members_as_percent_of_their_mean_size": 21.1}}}]}